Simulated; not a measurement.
{"material": "amorphous SiO₂", "defect": "Mg in place of Si", "method": "These results are calculated by density functional theory, in the hybrid HSE06 unless a key names another functional. The film is modelled by 6 periodic cells, with no surface, which were chosen from 12 for a low energy, a wide gap and few dangling bonds. First the learned potential PET-MAD-S 1.6 quenched them from the melt at about 80 K/ps, with springs to keep hot anions from pairing. r²SCAN then aged each by keeping whichever of over 100 local disturbances lowered it, and r²SCAN+rVV10 relaxed it to zero stress. Plain r²SCAN then relaxed its atoms once more. Each site is a random Si atom of a cell. The film only relaxes about the defect, and isn't melted or annealed with it, so an impurity that was there during growth may be bonded otherwise. Our plane-wave PAW DFT code relaxed each charge at fixed volume and spin, first in r²SCAN (500 eV) from distorted starts and from the neighbouring charges' structures, and then in HSE06 (450 eV) from the best of those, at the k-point (¼, ¼, ¼), with Γ too for the band edges. Spin–orbit coupling and zero-point motion are left out. Charged cells have Kumagai and Oba's correction, and vertical levels that of Gake et al., both in our own code, with the film's dielectric constants from perturbation theory in r²SCAN, at Γ in one to three of its cells.", "known_error": "In our tests, mostly on vacancies, H and main-group guests in oxides and nitrides, a site's thermodynamic level in HSE06 moved by 0.05 eV in VASP at the same structures (root mean square), by 0.2 in a cell four times as large, and by 0.2 with 60% more starts, which moved a mean of six sites by 0.1. Most hardly moved, and a few by 1 eV or more. Those starts moved HSE06's vertical levels by 0.4 eV, and formation energies in both HSE06 and r²SCAN by 0.2, apart from two sites in Si₃N₄. Where we compared them, HSE06's gaps of such cells lay from about 1.5 eV under measured ones (SiO₂ and AlN) to about 1 over (Nb₂O₅), so whether a level near an edge is in a real film's gap isn't settled.", "check_against_measurements": "In HSE06, eleven vertical levels in amorphous oxides were 0.9 eV from measured absorption, photoemission and detrapping energies (root mean square), which misses our bar of 0.6, though an absorption also has the attraction that these leave out. The error in a change was 1.2 eV, against 2.1 for predicting none. HSE06's thermodynamic levels in two silicate glasses failed against redox potentials in melts: under 80% of pairs were in order, and changes were worse than predicting none. A melt compensates each charge and these cells don't, and the errors follow the defect's charge, by about 1 eV for each unit.", "warnings": ["Some of these results are doubtful; see the notes after them."], "definitions": "A level is the Fermi level at which two relaxed charges are equal in energy, whatever barrier lies between them. A vertical level keeps the atoms of its first charge, and has no attraction between electron and hole. Each method's edges are its own highest filled and lowest empty levels of the same cell with nothing added. They can be tail states, and they and the film's own traps can lie on the miscoordinated atoms that a fast quench leaves. U is the level at which a charge gains an electron less that at which it loses one. It is given only at sites where every carrier is on or beside the defect, and the spin on the Mg changes in both steps with no bond between anions made or broken, so its mean needn't be the difference of the mean levels. A carrier counts as spread if under about half of it lies in a sphere of 15 atoms' volume. So small a cell can't hold a shallow, hydrogen-like state. A state with no unpaired electron is spin-restricted. Each method has its own state of each charge, which is the lowest that it found, except that one with a spread carrier has to be 0.7 eV lower to count, and one with a carrier trapped elsewhere 0.5 eV. Charges that weren't tried can be lower, as the film itself can trap further carriers. A bond is any contact within 0.45 Å of the covalent radii's sum that no third atom bridges at over 80°. Formation energies have the Fermi level at the method's own valence edge, and exchange atoms with hcp Mg and Si. They leave out what the glass itself gained, where undoing the defect shows a gain. If the Mg held all the change, its formal valence would be the charge plus 4. An atom's spin or share is that in its Voronoi cell.", "charges_tried": ["0", "−1", "−2"], "site": "3 of 6", "place_angstrom": [7.85, 5.89, 7.96], "bonds_of_the_Si_that_was_there_in_r2scan": "O at 1.59, O at 1.62, O at 1.62, O at 1.63 Å", "the_host_cells_atoms_by_number_of_bonds_in_r2scan": {"O": {"2": 72}, "Si": {"4": 36}}, "structure_before_relaxing_made_from_the_r2scan_host": {"lattice_angstrom": [[11.573, 0.278, -0.173], [0.278, 11.647, -0.398], [-0.173, -0.398, 12.012]], "positions_angstrom": {"O1": [11.55, 1.8, 0.83], "O2": [6.22, 11.76, 7.34], "O3": [9.06, 4.94, 7.55], "O4": [9.46, 1.67, 4.5], "O5": [2.82, 9.29, 10.07], "O6": [7.83, 0.16, 9.58], "O7": [5.97, 9.45, 3.18], "O8": [5.04, 8.09, 9.3], "O9": [9.36, 8.62, 0.98], "O10": [10.92, 0.62, 6.37], "O11": [7.13, 5.08, 9.16], "O12": [0.29, 8.32, 0.13], "O13": [6.18, 2.17, 6.28], "O14": [11.46, 4.52, 8.47], "O15": [6.84, 6.25, 6.73], "O16": [9.42, 6.23, 2.07], "O17": [9.95, 2.42, 8.13], "O18": [7.97, 3.73, 5.26], "O19": [4.25, 6.67, 6.3], "O20": [4.4, 7.66, 2.12], "O21": [3.64, 11.32, 11.55], "O22": [7.16, 9.54, 8.37], "O23": [1.06, 10.72, 11.32], "O24": [9.03, 8.34, 3.58], "O25": [0.81, 1.28, 8.5], "O26": [10.84, 4.31, 1.14], "O27": [2.21, 3.88, 9.85], "O28": [11.27, 8.5, 5.04], "O29": [9.69, 3.98, 3.41], "O30": [7.28, 8.12, 10.61], "O31": [9.84, 0.25, 11.17], "O32": [7.1, 7.46, 2.0], "O33": [9.38, 9.54, 9.69], "O34": [6.67, 11.41, 4.75], "O35": [1.03, 6.26, 1.43], "O36": [5.77, 2.05, 1.22], "O37": [2.91, 9.65, 0.79], "O38": [0.55, 5.64, 10.83], "O39": [10.62, 11.47, 8.32], "O40": [3.7, 2.53, 2.79], "O41": [3.81, 9.52, 7.5], "O42": [4.88, 0.26, 3.14], "O43": [10.87, 10.9, 0.81], "O44": [11.3, 9.16, 2.58], "O45": [2.97, 0.24, 9.46], "O46": [2.83, 4.79, 7.46], "O47": [3.2, 2.32, 7.94], "O48": [2.83, 7.27, -0.07], "O49": [8.33, 0.5, 6.56], "O50": [5.54, 6.06, 10.92], "O51": [5.14, 8.74, -0.09], "O52": [2.07, 9.24, 5.57], "O53": [10.55, 3.68, 5.95], "O54": [6.18, 2.53, 3.71], "O55": [4.28, 10.4, 4.9], "O56": [2.76, 7.27, 8.41], "O57": [4.34, 1.89, 10.96], "O58": [8.51, 7.28, 8.47], "O59": [1.81, 7.33, 3.75], "O60": [1.57, 6.69, 6.22], "O61": [5.64, 11.17, 9.85], "O62": [9.91, 10.68, 4.3], "O63": [0.06, 3.0, 11.02], "O64": [4.72, 4.18, 9.17], "O65": [2.75, 4.99, 2.92], "O66": [5.87, 7.0, 4.3], "O67": [11.7, 5.56, 3.37], "O68": [1.82, 3.33, 1.11], "O69": [5.49, 4.56, 5.28], "O70": [2.43, 0.01, 6.89], "O71": [6.23, 3.59, 11.29], "O72": [4.28, 4.17, 0.85], "Si73": [10.28, 3.91, 7.55], "Si74": [9.55, 11.15, 9.48], "Si75": [2.54, 10.13, 11.44], "Si76": [1.23, 6.99, 0.02], "Si77": [10.85, 9.31, 1.02], "Si78": [2.36, 0.97, 8.18], "Si79": [3.82, 8.29, 0.74], "Si80": [5.73, 7.65, 10.69], "Si81": [1.28, 7.89, 5.18], "Si82": [9.57, 0.42, 5.51], "Si83": [10.37, 9.19, 3.91], "Si84": [8.11, 8.6, 9.3], "Si85": [3.59, 8.6, 8.82], "Si86": [5.63, 6.13, 5.65], "Si87": [6.75, 11.07, 8.69], "Si88": [8.7, 7.67, 2.13], "Si89": [5.91, 4.7, 10.13], "Si90": [0.65, 4.19, 10.08], "Si91": [2.87, 6.34, 7.09], "Si92": [5.47, 10.8, 3.89], "Si93": [10.89, 1.11, 7.92], "Si94": [5.82, 7.87, 2.92], "Si95": [3.24, 10.19, 6.12], "Si96": [6.72, 0.65, 6.44], "Si97": [4.03, 0.35, 10.66], "Si98": [0.32, 3.05, 0.6], "Si99": [9.45, 3.27, 4.8], "Si100": [10.43, 5.05, 2.49], "Si101": [5.29, 3.13, 0.09], "Si102": [1.47, 5.98, 2.95], "Si103": [3.26, 3.78, 8.63], "Si104": [3.12, 3.77, 1.92], "Si105": [5.14, 1.8, 2.71], "Si106": [6.44, 3.27, 5.12], "Si107": [11.2, 0.36, 0.21], "Mg108": [7.85, 5.89, 7.96]}}, "gap_in_hse06_ev": 7.48, "gap_in_r2scan_ev": 6.37, "levels": [{"charges": "0/−1", "above_valence_edge_in_hse06_ev": 3.35, "below_conduction_edge_in_hse06_ev": 4.13, "above_valence_edge_in_r2scan_ev": 2.25, "notes_on_hse06": ["Here the spin changes on the atoms beside the Mg, and hardly on the Mg itself."]}, {"charges": "−1/−2", "above_valence_edge_in_hse06_ev": 4.09, "below_conduction_edge_in_hse06_ev": 3.39, "above_valence_edge_in_r2scan_ev": 3.3, "notes_on_hse06": ["Here the spin changes on the atoms beside the Mg, and hardly on the Mg itself."]}], "vertical_levels": [{"from_charge": "0", "to_charge": "−1", "above_valence_edge_in_hse06_ev": 7.65, "below_conduction_edge_in_hse06_ev": -0.17, "notes_on_hse06": ["Here it lies within the conduction band."]}, {"from_charge": "−1", "to_charge": "0", "above_valence_edge_in_hse06_ev": 1.04, "below_conduction_edge_in_hse06_ev": 6.43}, {"from_charge": "−1", "to_charge": "−2", "above_valence_edge_in_hse06_ev": 6.57, "below_conduction_edge_in_hse06_ev": 0.91}, {"from_charge": "−2", "to_charge": "−1", "above_valence_edge_in_hse06_ev": 2.48, "below_conduction_edge_in_hse06_ev": 5.0}], "states_in_hse06": [{"charge": "0", "unpaired_electrons": 0, "carriers": "on or beside the defect", "lowest_of_the_charges_tried_at_fermi_levels": "below 3.35 eV", "formation_energy_in_r2scan_ev": 5.33, "bonds_of_the_added_Mg": "O at 1.82, O at 1.85, O at 2.08, O at 2.20 Å", "new_bonds_between_anions": ["O3–O11 at 1.45 Å"], "unpaired_electrons_tried_in_either_method": [0, 2], "starts": {"HSE06": 2, "r²SCAN": 24}, "largest_force_ev_per_angstrom": 0.017, "relaxed_positions_of_atoms_that_moved_over_0.15_angstrom": {"O1": [11.66, 1.65, 1.03], "O2": [6.46, 11.82, 7.48], "O3": [8.41, 4.3, 8.73], "O4": [9.57, 2.04, 4.6], "O5": [2.98, 9.39, 9.88], "O6": [8.09, 0.21, 9.78], "O8": [5.21, 8.19, 9.15], "O11": [7.17, 3.56, 8.78], "O13": [5.84, 1.99, 6.14], "O14": [11.0, 4.39, 8.94], "O15": [6.43, 6.25, 6.64], "O16": [9.63, 6.33, 2.17], "O17": [9.94, 2.04, 8.43], "O18": [7.68, 3.69, 5.59], "O19": [3.87, 6.55, 5.98], "O20": [4.51, 7.48, 1.95], "O21": [3.77, 11.37, 11.45], "O22": [7.49, 9.63, 8.46], "O23": [1.34, 10.51, 11.65], "O24": [9.0, 8.53, 3.55], "O25": [0.85, 0.93, 8.6], "O26": [10.71, 3.99, 1.68], "O27": [1.98, 3.83, 9.89], "O28": [11.17, 8.74, 5.04], "O29": [9.49, 4.54, 4.0], "O31": [10.44, 0.3, 10.92], "O33": [9.58, 9.56, 9.99], "O34": [6.61, 11.17, 4.88], "O35": [1.0, 6.2, 1.59], "O37": [3.6, 9.45, 0.46], "O38": [0.38, 5.6, 11.02], "O39": [10.62, 11.11, 8.13], "O40": [3.81, 2.55, 2.91], "O41": [3.94, 9.54, 7.31], "O42": [5.06, 0.25, 3.1], "O43": [10.76, 10.9, 0.62], "O44": [11.27, 9.35, 2.55], "O45": [3.27, 0.28, 9.31], "O46": [2.56, 4.89, 7.57], "O47": [2.93, 2.4, 7.88], "O48": [2.74, 7.1, -0.07], "O49": [8.27, 0.73, 6.39], "O50": [6.43, 5.88, 9.65], "O51": [5.28, 7.54, -0.47], "O53": [9.99, 3.89, 6.56], "O54": [6.32, 2.53, 3.67], "O55": [4.16, 10.38, 4.68], "O56": [2.9, 7.33, 8.35], "O58": [8.92, 7.38, 8.51], "O59": [1.72, 7.37, 3.87], "O60": [1.29, 6.86, 6.37], "O61": [5.89, 11.28, 9.92], "O62": [9.87, 10.95, 4.15], "O63": [-0.01, 3.01, 11.45], "O64": [4.56, 4.09, 9.13], "O65": [2.83, 5.06, 3.07], "O66": [5.71, 6.88, 4.17], "O67": [11.8, 5.49, 3.58], "O68": [1.74, 3.31, 1.5], "O69": [5.2, 4.45, 5.15], "O71": [6.09, 3.78, 11.31], "Si73": [9.87, 3.6, 8.15], "Si74": [9.8, 11.09, 9.53], "Si75": [2.85, 10.06, 11.35], "Si76": [1.15, 6.93, 0.17], "Si79": [4.03, 7.89, 0.48], "Si80": [6.02, 7.38, 10.26], "Si81": [1.14, 8.0, 5.25], "Si82": [9.57, 0.64, 5.43], "Si83": [10.31, 9.42, 3.86], "Si84": [8.42, 8.6, 9.35], "Si85": [3.75, 8.65, 8.66], "Si86": [5.36, 6.05, 5.53], "Si87": [7.04, 11.13, 8.81], "Si89": [6.01, 4.31, 9.78], "Si90": [0.46, 4.12, 10.37], "Si91": [2.68, 6.39, 7.05], "Si93": [10.94, 0.84, 7.94], "Si97": [4.22, 0.4, 10.59], "Si98": [0.26, 2.96, 0.99], "Si99": [9.21, 3.51, 5.17], "Si100": [10.42, 5.1, 2.83], "Si102": [1.5, 5.98, 3.1], "Si103": [3.02, 3.81, 8.65], "Si104": [3.13, 3.78, 2.12], "Si106": [6.21, 3.21, 5.14], "Si107": [11.43, 0.28, 0.22], "Mg108": [7.74, 6.09, 7.9]}}, {"charge": "−1", "unpaired_electrons": 1, "carriers": "on or beside the defect", "lowest_of_the_charges_tried_at_fermi_levels": "above 3.35 eV and below 4.09 eV", "formation_energy_in_r2scan_ev": 7.58, "correction_included_in_hse06_ev": 0.46, "bonds_of_the_added_Mg": "O at 1.86, O at 1.88, O at 1.91, O at 2.19 Å", "atoms_with_most_spin": [{"atom": "O11", "spin": 0.69, "from_the_added_atom_angstrom": 2.9, "bonds": "Si at 1.62 Å"}, {"atom": "O3", "spin": 0.26, "from_the_added_atom_angstrom": 1.9, "bonds": "Si at 1.58, Mg at 1.91 Å"}], "other_minima": [{"uncorrected_energy_over_this_in_hse06_ev": 0.33, "unpaired_electrons": 1}], "unpaired_electrons_tried_in_either_method": [1], "starts": {"HSE06": 3, "r²SCAN": 10}, "largest_force_ev_per_angstrom": 0.026, "relaxed_positions_of_atoms_that_moved_over_0.15_angstrom": {"O1": [11.62, 1.61, 1.04], "O2": [6.49, 11.86, 7.49], "O3": [8.62, 4.36, 8.58], "O4": [9.58, 2.01, 4.54], "O5": [3.0, 9.41, 9.89], "O6": [8.16, 0.23, 9.77], "O8": [5.2, 8.16, 9.16], "O11": [6.72, 3.33, 8.77], "O13": [5.86, 1.96, 6.09], "O14": [11.21, 4.32, 8.86], "O15": [6.46, 6.29, 6.67], "O16": [9.62, 6.32, 2.14], "O17": [10.03, 2.05, 8.37], "O18": [7.74, 3.65, 5.62], "O19": [3.86, 6.45, 6.08], "O20": [4.5, 7.47, 1.96], "O21": [3.8, 11.38, 11.46], "O22": [7.45, 9.68, 8.48], "O23": [1.38, 10.49, 11.72], "O24": [9.01, 8.5, 3.57], "O25": [0.91, 0.88, 8.55], "O26": [10.7, 3.97, 1.71], "O27": [2.0, 3.72, 10.04], "O28": [11.19, 8.77, 5.03], "O29": [9.46, 4.53, 3.98], "O30": [7.42, 8.11, 10.54], "O31": [10.51, 0.24, 10.88], "O32": [7.17, 7.33, 2.09], "O33": [9.59, 9.55, 9.93], "O34": [6.62, 11.12, 4.92], "O35": [1.05, 6.2, 1.6], "O37": [3.66, 9.45, 0.46], "O38": [0.39, 5.54, 11.05], "O39": [10.66, 11.12, 8.08], "O40": [3.8, 2.53, 2.97], "O41": [3.95, 9.52, 7.32], "O42": [5.1, 0.27, 3.15], "O43": [10.75, 10.87, 0.59], "O44": [11.26, 9.31, 2.53], "O45": [3.33, 0.28, 9.31], "O46": [2.4, 4.9, 7.69], "O47": [2.98, 2.45, 7.94], "O48": [2.74, 7.13, -0.09], "O49": [8.3, 0.71, 6.36], "O50": [6.45, 5.85, 9.68], "O51": [5.31, 7.54, -0.46], "O53": [10.18, 3.81, 6.46], "O54": [6.35, 2.58, 3.66], "O55": [4.18, 10.33, 4.67], "O58": [8.87, 7.41, 8.42], "O59": [1.74, 7.38, 3.9], "O60": [1.29, 6.89, 6.39], "O61": [5.94, 11.37, 9.97], "O62": [9.87, 10.94, 4.1], "O63": [-0.05, 2.98, 11.48], "O64": [4.4, 4.31, 9.3], "O65": [2.79, 5.01, 3.15], "O66": [5.63, 6.92, 4.23], "O67": [11.77, 5.53, 3.59], "O68": [1.71, 3.26, 1.56], "O69": [5.27, 4.45, 5.18], "O70": [2.65, 0.09, 6.79], "O71": [6.02, 3.86, 11.39], "O72": [4.1, 4.16, 0.96], "Si73": [9.95, 3.65, 8.09], "Si74": [9.84, 11.08, 9.48], "Si75": [2.88, 10.06, 11.37], "Si76": [1.16, 6.9, 0.17], "Si79": [4.05, 7.89, 0.48], "Si80": [6.05, 7.33, 10.26], "Si81": [1.16, 8.03, 5.27], "Si82": [9.6, 0.63, 5.39], "Si83": [10.32, 9.41, 3.85], "Si84": [8.4, 8.61, 9.3], "Si85": [3.76, 8.65, 8.68], "Si86": [5.37, 6.05, 5.59], "Si87": [7.07, 11.19, 8.83], "Si89": [5.93, 4.29, 9.8], "Si90": [0.46, 4.06, 10.4], "Si91": [2.64, 6.37, 7.12], "Si93": [10.98, 0.85, 7.89], "Si97": [4.25, 0.44, 10.61], "Si98": [0.24, 2.92, 1.02], "Si99": [9.27, 3.49, 5.17], "Si100": [10.4, 5.1, 2.83], "Si101": [5.18, 3.26, 0.15], "Si102": [1.49, 5.98, 3.13], "Si103": [2.96, 3.84, 8.75], "Si104": [3.1, 3.75, 2.18], "Si106": [6.27, 3.21, 5.16], "Si107": [11.44, 0.25, 0.22]}}, {"charge": "−2", "unpaired_electrons": 0, "lowest_of_the_charges_tried_at_fermi_levels": "above 4.09 eV", "formation_energy_in_r2scan_ev": 10.87, "correction_included_in_hse06_ev": 1.74, "bonds_of_the_added_Mg": "O at 1.84, O at 1.92, O at 1.93, O at 1.94 Å", "other_minima": [{"uncorrected_energy_over_this_in_hse06_ev": 0.59, "unpaired_electrons": 0}], "unpaired_electrons_tried_in_either_method": [0], "starts": {"HSE06": 2, "r²SCAN": 9}, "largest_force_ev_per_angstrom": 0.021, "relaxed_positions_of_atoms_that_moved_over_0.15_angstrom": {"O1": [11.71, 1.73, 0.99], "O2": [6.26, 11.9, 7.48], "O3": [9.45, 4.99, 7.42], "O6": [7.86, 0.43, 9.71], "O10": [10.87, 0.41, 6.43], "O11": [7.35, 4.9, 9.32], "O14": [11.71, 4.24, 8.51], "O15": [6.73, 6.54, 6.59], "O18": [8.1, 3.59, 5.36], "O19": [4.11, 6.6, 6.04], "O22": [7.27, 9.75, 8.56], "O25": [0.84, 1.06, 8.51], "O27": [2.38, 3.93, 9.95], "O31": [9.92, 0.51, 11.28], "O33": [9.3, 9.81, 10.11], "O34": [6.5, 11.3, 4.92], "O35": [1.18, 6.22, 1.44], "O40": [3.8, 2.6, 3.03], "O45": [3.12, 0.27, 9.4], "O50": [5.49, 6.06, 10.75], "O53": [10.77, 3.44, 5.93], "O54": [6.35, 2.51, 3.71], "O55": [4.12, 10.3, 4.73], "O57": [4.18, 1.99, 11.1], "O58": [8.91, 7.64, 8.55], "O61": [5.73, 11.39, 10.01], "O63": [0.3, 2.89, 11.16], "O64": [4.84, 4.05, 9.14], "O65": [2.74, 5.01, 3.14], "O66": [5.74, 6.95, 4.1], "O68": [1.85, 3.3, 1.4], "O69": [5.61, 4.57, 5.19], "O71": [6.14, 3.64, 11.41], "O72": [4.25, 4.23, 1.04], "Si73": [10.44, 3.84, 7.53], "Si74": [9.54, 11.35, 9.66], "Si84": [8.25, 8.74, 9.41], "Si87": [6.83, 11.26, 8.84], "Si90": [0.78, 4.08, 10.14], "Si98": [0.43, 2.99, 0.74], "Si99": [9.58, 3.18, 4.86], "Si104": [3.16, 3.8, 2.16], "Mg108": [8.03, 6.06, 7.93]}}], "notes_on_the_results": {"warnings": ["HSE06 often shares a hole between two O in silica, as at five of our six sites of Al there, where spin resonance finds it on one."]}}